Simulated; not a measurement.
{"formula": "AlO(OH)", "space_group": "Pnma", "property": "the volume at which its energy is least, and the bulk modulus", "method": {"name": "AFQMC on the volume, starting from the crystal as relaxed in r²SCAN", "program": "Our DFT code; VASP 6.6.1", "by_quantity": ["bulk modulus: AFQMC, under hydrostatic pressure; in a supercell of 32 atoms, carried to the infinite crystal by the RPA", "volume: AFQMC; in a supercell of 32 atoms, carried to the infinite crystal by the RPA"], "in_general": "Auxiliary-field quantum Monte Carlo (AFQMC), without a constraint, in a supercell of up to 168 electrons, carried to the infinite crystal by Hartree–Fock and the random-phase approximation (RPA). It takes three volumes, without vibrations. For twelve simple crystals its volumes lay 0.9% above the measurements in Goldzak et al. (2022) on average, and r²SCAN's 1.2%. Its bulk moduli missed by 2% (at most 8%), and r²SCAN's by 3%. Our DFT code does the random walk, with harder atomic datasets than a ground state's, at their own cutoff. VASP gives Hartree–Fock and the RPA. Our own scripts choose the supercells, extrapolate in the basis and the k-mesh, and add the parts.", "caveats": ["Our DFT code calculated the energy by auxiliary-field quantum Monte Carlo (AFQMC) at 6.66, 7.36 and 8.13 Å³ per atom, in a supercell of 32 atoms at one k-point, with a basis made from PBEsol's orbitals. VASP carried it to the infinite crystal by the random-phase approximation (RPA) on Hartree–Fock orbitals. The cell's shape changes as it does under a slight pressure in r²SCAN. At each volume, r²SCAN relaxed the atoms.", "The errors are judged from the walk's noise, and from our tests on other crystals against measurements and in larger supercells.", "Correlation in the outer cores of Al and As is left out here, and in tests with the RPA that omission enlarged three compounds' volumes by 0.7 to 2.5%."]}, "notes": ["Our DFT code calculated the energy by auxiliary-field quantum Monte Carlo (AFQMC) at 6.66, 7.36 and 8.13 Å³ per atom, in a supercell of 32 atoms at one k-point, with a basis made from PBEsol's orbitals. VASP carried it to the infinite crystal by the random-phase approximation (RPA) on Hartree–Fock orbitals. The cell's shape changes as it does under a slight pressure in r²SCAN. At each volume, r²SCAN relaxed the atoms.", "The errors are judged from the walk's noise, and from our tests on other crystals against measurements and in larger supercells. The curve's shape is r²SCAN's: the volume takes only its slope from AFQMC, and the bulk modulus its curvature too."], "structure": {"cell": {"a": 9.417, "b": 2.843, "c": 4.398}, "sites": [["Al", "4c", 0.1443, 0.25, 0.0466], ["O", "4c", 0.3014, 0.25, 0.7901], ["O", "4c", 0.4462, 0.25, 0.3035], ["H", "4c", 0.4114, 0.25, 0.0899]], "relaxed_in": "r²SCAN", "starting_structure": "a measured one from the Crystallography Open Database"}, "values": {"volume_by_AFQMC_in_Å³_per_atom": 7.44, "correction_by_AFQMC_to_the_volume_in_%": 1.1, "bulk_modulus_by_AFQMC_in_GPa": 146}, "notes_on_the_results": {"notes": ["Volume by AFQMC: 7.44 ± 0.09 Å³ per atom, with the atoms at rest, which is 1.1% larger than r²SCAN's 7.36. The difference is no more than the error, so it doesn't settle which volume is the larger.", "Bulk modulus by AFQMC: 146 ± 12 GPa, at that volume. On the same path r²SCAN gives 148 GPa, at its own volume.", "From the smallest volume to the largest, AFQMC's energy changes by −24 meV per atom, and r²SCAN's by −8. Of AFQMC's, Hartree–Fock gives −27, the RPA's correlation 24 and the walk −21.", "Found in the same way, and set against r²SCAN's, the volume with Hartree–Fock alone is about 1% larger, and with the RPA on Hartree–Fock orbitals it is about the same."], "on_the_method": {"uncertainty_of_the_calculation": {"bulk modulus": "12 GPa", "volume": "0.09 Å³ per atom"}}}, "run_times": {"this_calculation": ["Our DFT code, PBEsol ground state (16 atoms, 30 k-points): 2 s on 4 vCPUs (AMD EPYC).", "Our DFT code, r²SCAN relaxation in a fixed cell, 6 runs (16 atoms, 324 k-points): from 5 s (2 steps) to 16 s (7 steps) on 16 vCPUs, summing to 66 s.", "Our DFT code, free-projection AFQMC energy with its PBEsol orbitals, 3 runs (32 atoms, 1 k-point, 128 correlated electrons, 416 orbitals): from 52 min (statistical error of 0.3 meV per atom) to 77 min (statistical error of 0.4 meV per atom) on 60 vCPUs (AMD EPYC), summing to 3.4 h."]}}